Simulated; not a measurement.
{"formula": "Y2ZnTiO6", "space_group": "R3", "property": "band gap", "method": {"name": "HSE06, without phonons or spin–orbit coupling, but for the values that name the coupling", "program": "dft"}, "notes": ["HSE06's band edges were sought on its k-mesh, at points where the ground state's bands lie at or near their edges, and where its own levels pointed to a narrower gap. So a place that symmetry doesn't fix is usually taken from those bands, and is only rough.", "Coordinates of k are in the reciprocal axes of the conventional cell."], "structure": {"cell": {"a": 5.457, "c": 13.905}, "sites": [["Y", "3a", 0, 0, 0], ["Y", "3a", 0, 0, 0.5003], ["Zn", "3a", 0, 0, 0.2301], ["Ti", "3a", 0, 0, 0.7218], ["O", "9b", 0.0012, 0.3974, 0.4528], ["O", "9b", 0.0718, 0.7078, 0.2906]], "relaxed_in": "r²SCAN", "starting_structure": "a calculated one from the Alexandria database"}, "values": {"band_gap_eV": 5.14, "gap_type": "indirect", "valence_top_at": "zone-boundary point k = (0.5, 0, 0.5)", "conduction_bottom_at": "zone-boundary point k = (0, 0.5, 1)", "least_direct_gap_eV": 5.27, "least_direct_gap_at": "near k = (0.33, −0.32, 0.86)", "band_gap_with_spin_orbit_eV": 5.13}, "ground_state": {"method": "r²SCAN", "program": "dft", "energy_above_hull_meV_per_atom": 67, "band_gap_eV": 3.82, "magnetic_order": "none"}, "notes_on_the_results": {"notes": ["The gap with spin–orbit coupling is HSE06's, less the 0.01 eV that the coupling takes from the gap in r²SCAN on this structure."], "on_the_method": {"known_error": "In our tests on 35 oxides of early transition metals to which it gave over 4 eV, HSE06's gap was always wider than the measured one, mostly an edge of absorption, by 1.0 eV on average."}}, "run_times": {"this_property": ["HSE06 single point with band energies (10 atoms, 50 k-points, bands at 5 k-points): 18 s on 16 vCPUs (AMD EPYC).", "r²SCAN+SOC single point with band energies (10 atoms, 98 k-points, with a search for the band edges over many further k-points): 15 s on 16 vCPUs (AMD EPYC).", "Together these used 8.8 vCPU-minutes.", "Of these, the runs added for a study of the band edges with spin–orbit coupling (methods run: r²SCAN+SOC) used 4.0 vCPU-minutes.", "A calculation may also rest on runs that weren't added for it."]}}